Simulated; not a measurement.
{"formula": "K2EuSiSe5", "space_group": "P2_1/c", "property": "effective masses", "method": {"name": "r²SCAN+rVV10 without spin–orbit coupling or phonons, as the bare bands' conductivity masses, averaged over each edge's carriers at 300 K", "program": "The DFT code and BoltzTraP2 26.3.1", "known_error": "We have no test on magnets or on bands as narrow as its holes', whose masses depend strongly on the functional, and whose real carriers often hop as small polarons."}, "notes": ["A carrier's mass is the harmonic mean over directions.", "The distance to the next band is the least at one k-point, among the states within 0.1 eV of the edge.", "A density-of-states mass is that of one band with both spins which would hold as many carriers.", "Spin–orbit coupling on its heavy atoms can change the masses markedly.", "The moments are held in their order, which a real crystal may have lost at 300 K. Another order, even of nearly the same energy, can halve or double a heavy mass.", "Values are capped at 50 mₑ. A heavier mass is only rough, and the interpolation's noise can make it far too light.", "r²SCAN+rVV10 puts europium's filled 4f states too high, so the holes here may be theirs where a real crystal's aren't.", "Coordinates of k are in the reciprocal axes of the conventional cell.", "The remaining notes are on the crystal's structure and ground state.", "r²SCAN can make the volume of a compound of divalent Eu 5% too small.", "r²SCAN puts europium's filled 4f states too high, so the real gap may be much wider than r²SCAN's.", "r²SCAN+rVV10 can choose the wrong magnetic order, or give one to a crystal that really has none."], "caution": "Some of these results are doubtful; see the notes after them.", "structure": {"cell": {"a": 11.621, "b": 9.776, "c": 8.822, "beta": 91.28}, "sites": [["K", "4e", 0.0535, 0.1985, 0.0364], ["K", "4e", 0.196, 0.5555, 0.8681], ["Eu", "4e", 0.4855, 0.2308, 0.1004], ["Si", "4e", 0.2525, 0.02, 0.792], ["Se", "4e", 0.0739, 0.5141, 0.1941], ["Se", "4e", 0.2466, 0.6293, 0.496], ["Se", "4e", 0.2868, 0.2406, 0.8531], ["Se", "4e", 0.3997, 0.5393, 0.1376], ["Se", "4e", 0.4151, 0.5629, 0.6652]], "relaxed_in": "r²SCAN+rVV10", "starting_structure": "a measured one from the Crystallography Open Database"}, "values": {"electron_mass_mₑ": 1.8, "electron_masses_by_direction_mₑ": {"at 2° from [101]": 0.77, "at 14° from [10−1]": 5.1, "along b": 6.4}, "electron_density_of_states_mass_mₑ": 2.1, "effective_density_of_conduction_states_at_300_K_per_cm3": 7.9e+19, "conduction_bottom_at": "near k = (0.3, 0, 0.25)", "distance_to_the_next_conduction_band_of_its_spin_eV": 0.0, "distance_to_the_conduction_bottom_of_the_other_spin_eV": 0.03, "hole_mass_mₑ": "over 50", "hole_masses_by_direction_mₑ": {"along b": "over 50", "along c": "over 50", "along a": "over 50"}, "hole_density_of_states_mass_mₑ": 26, "effective_density_of_valence_states_at_300_K_per_cm3": 3.3e+21, "valence_top_at": "zone-boundary point k = (0.5, 0, 0)", "distance_to_the_next_valence_band_of_its_spin_eV": 0.0, "distance_to_the_valence_top_of_the_other_spin_eV": 1.97}, "ground_state": {"method": "r²SCAN+rVV10", "program": "dft", "energy_above_hull_meV_per_atom": 21, "magnetic_order": "ferromagnetic", "kind_of_order_is_decided_in_this_method": false}, "notes_on_the_results": {"notes": ["The valence band comes within 0.02 eV of its top at a point near k = (0.3, 0, 0.25) too.", "Holes, whose edge lies at the zone-boundary point k = (0.5, 0, 0): 140 mₑ along b, 200 along c and 3000 along a, with a harmonic mean of 240. Their band comes within 0.02 eV of that edge at a point near k = (0.3, 0, 0.25), where the gap counts as direct. Their density-of-states mass, that of one band with both spins which would hold as many carriers as all their valleys do, is 25.8 mₑ. At the edge's own wavevector, the next band of its spin lies 0.01 eV lower. Among the states within 0.1 eV of the edge, that vertical distance falls to zero. The other spin's edge lies about 1.97 eV lower.", "The gap of these bands, 0.43 eV, is well under HSE06's, 1.94, so their edges may be other states than the real ones, or have other shapes.", "The remaining notes are on the crystal's structure and ground state.", "The magnetic order is undecided, since the lowest states are too close to rank with confidence."]}, "run_times": {"this_property": ["r²SCAN+rVV10 single point with band energies, 7 runs (36 atoms, 54 k-points, spin-polarised): from 52 s (bands at 2 k-points) to 6.2 min (bands at 320 k-points) on 16 vCPUs (AMD EPYC), summing to 26 min.", "BoltzTraP2, band interpolation and Boltzmann transport (36 atoms, 36 bands, 479 irreducible k-points): 16 s on 4 vCPUs (AMD EPYC).", "Together these used 7.1 vCPU-hours."]}}